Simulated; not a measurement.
{"formula": "YMgRhIr", "space_group": "F-43m", "property": "optical response and colour of a metal", "method": {"name": "r²SCAN", "program": "dft", "known_error": "In our tests on 21 metals, its reflectance near 633 nm missed the measured one by 4 percentage points in the median, but by 19 to 28 in copper, TiN and AuAl₂, and in an earlier test by 38 in VN."}, "notes": ["The spectrum is that of independent particles, without local fields or spin–orbit coupling. The free electrons' damping isn't calculated, but taken as 0.1 eV. The transitions between bands are smeared by 0.1 eV, and their lifetimes, which would smooth peaks and dips, are left out.", "A reflectance is a flat surface's at normal incidence, and the colour is that of its mirror reflection in daylight. They and ε are means over polarisations. The film is free-standing and has that mean ε, and the sunlight is AM1.5G. The sphere is far smaller than the wavelength, and a value for a range is a mean over photon energy.", "The lowest plasmon is taken as the first energy at which ε₁ rises through zero with an ε₂ under 2, or under 5 if that zero is sharp. The strongest peak of energy loss can lie far higher. Over 8 eV ε₁ often grazes zero, so the plasmon can be many eV wide, and another zero could have counted. Its energy hasn't been tested against measurement."], "values": {"unscreened_plasma_energy_of_free_electrons_eV": 6.17, "lowest_plasmon_eV": 13.31, "interband_onset_eV": null, "reflectance_percent": {"450 nm": 48, "550 nm": 55, "633 nm": 63, "650 nm": 64}, "permittivity_at_633_nm": {"ε1": -8.7, "ε2": 13}, "interband_ε2": {"0.5 eV": 59, "0.75 eV": 29, "1 eV": 29, "1.25 eV": 27, "1.5 eV": 19, "2 eV": 12, "3 eV": 8.1, "5 eV": 7.4}, "plasmonic_quality_−ε1/ε2_at_633_nm": 0.66, "colour_CIELAB": {"L*": 80, "a*": 2, "b*": 9, "C*": 9}, "sunlight_absorbed_by_an_opaque_piece_percent": 35, "daylight_through_a_10_nm_film_percent": 34, "absorption_of_a_small_sphere_in_water_um2_per_um3": {"400 to 700 nm": 25, "700 to 1350 nm": 5.0}, "mean_interband_ε2_from_800_to_2500_nm": 31}, "structure": {"cell": {"a": 6.537}, "sites": [["Y", "4a", 0, 0, 0], ["Mg", "4b", 0.5, 0.5, 0.5], ["Rh", "4c", 0.25, 0.25, 0.25], ["Ir", "4d", 0.75, 0.75, 0.75]], "relaxed_in": "r²SCAN", "starting_structure": "a calculated one from the Alexandria database"}, "ground_state": {"method": "r²SCAN", "program": "dft", "energy_above_hull_meV_per_atom": 77, "magnetic_order": "none"}, "notes_on_the_results": {"notes": ["The mean ε₁ first rises through zero at 3.25 eV, but with an ε₂ of 7.1 that is too damped to count as a plasmon. The lowest zero that is sharp, or has little loss, is the plasmon at 13.31 eV.", "Up to 8 eV, the mean ε₂ of the transitions between bands has local peaks of 62 at 0.6 eV, 9.6 at 4.2 eV and 8.5 at 5.8 eV. It is already over 1 at 0.3 eV, the lowest energy that is looked at, so no onset is given. A clear window, in which it stays under 1 just above the plasmon, is looked for only where the plasmon lies under 5 eV.", "Between 0.5 and 5 eV, a small sphere of it in water absorbs with its most prominent peak at 4.59 eV, where its cross-section for each volume is 60 μm² per μm³ and ε is −0.34 + 6.6i. The sphere's plasmon needs ε₁ near −3.5 and a small ε₂."]}, "run_times": {"this_property": ["r²SCAN single point with independent-particle optics (4 atoms, 1,024 k-points, 65 bands, k·p interpolation between the k-points): 30 s on 4 vCPUs (AMD EPYC)."]}}